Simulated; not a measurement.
{"property": "capture of carriers at a defect's level", "host": "Hf₀.₅Zr₀.₅O₂ in hafnia's polar orthorhombic form, with Hf and Zr in alternate (001) planes", "formula": "HfZrO4", "space_group": "Pc", "defect": "Y on a site of Hf next to a vacancy of O", "symbol": "Y_Hf–v_O", "level": "(-1/-2)", "lies_on": "site 4 of O's 4 kinds (2 Hf and 2 Zr at a mean 2.19 Å in the crystal)", "series": ["Capture at the levels of Y_Hf–v_O in Hf₀.₅Zr₀.₅O₂ in hafnia's polar orthorhombic form, with Hf and Zr in alternate (001) planes", "Capture at the (-1/-2) level of Y_Hf in Hf₀.₅Zr₀.₅O₂ in hafnia's polar orthorhombic form, with Hf and Zr in alternate (001) planes, alone and with a neighbouring defect", "Capture at the (-1/-2) level of v_O in Hf₀.₅Zr₀.₅O₂ in hafnia's polar orthorhombic form, with Hf and Zr in alternate (001) planes, alone and with a neighbouring defect"], "method": "Every value is calculated by DFT, and not measured, in our plane-wave PAW DFT code. Each is under its method's name: the screened hybrid HSE06; DD-r²SCAN, which is r²SCAN with a share of 1/ε∞ = 0.205 of unscreened exact exchange; the middle-range hybrid HISS; or plain r²SCAN, whose gap is too narrow. The cell has 144 sites, on r²SCAN's lattice, with one mean-value k-point and smooth cutoffs centred on 510 eV (HSE06 and HISS) and 540 eV (DD-r²SCAN and r²SCAN). Each charge's start came from a search of many sites, shapes and spins in r²SCAN and HSE06, on an earlier build. HSE06 relaxed those starts. To find two states that a downhill path joins, one charge's structure is then given the other charge and relaxed. Each method relaxed both states at those spins, and followed each along the line through the minima, with closed shells kept unpolarised. Lower electronic states were searched for at both minima's structures, and not at the other points. The points take a looser SCF tolerance than the default, which moved a test's energy by under 0.2 meV. Where the carrier leaves its orbital on the defect, the difference of the two curves is extended as a straight line. Levels have Kumagai and Oba's correction (Phys. Rev. B 89, 195205), and count from that method's own band edges. The ions beyond the cell are added, as a second vibration that a point charge displaces, to the relaxation energies, Huang–Rhys factors, light, barriers and cross-sections. Cross-sections follow Alkauskas, Yan and Van de Walle (Phys. Rev. B 90, 075202), on each method's anharmonic curves. All take HSE06's electron–phonon coupling with the bands within 26 meV of the edge, uncorrected for the cell's charge, and a point charge's Sommerfeld factor at HSE06's harmonic mean mass. That analysis is by our own code. There is no spin–orbit coupling, dispersion term, vibrational entropy or narrowing of the gap by vibrations.", "lab_check": {"result": "This kind missed most of the marks that were set before it was compared with measurements. Only its levels passed. The figures are HSE06's, mostly for Si, Ge and GaN, and no gate oxide or silicon nitride was checked.", "levels": "Passed in HSE06 and DD-r²SCAN, and missed in the other two. 55 of 57 were found, and missed by 0.13 eV on average (10% of the gap), and by up to 0.67. DD-r²SCAN's missed by 0.13, HISS's by 0.18 and r²SCAN's by 0.28. Differences within a host missed by 0.14 eV, which is 90% of their mean size, though those over 0.2 eV had the right sign in 93% of pairs. The only three in oxides (Ga₂O₃ and ZnO) were all about 0.4 eV too shallow (34 to 71% of their depth). HSE06's gaps of GaN and AlN are 8% too narrow, and the other hybrids' 5 to 16% too wide. Oxides' gaps may be further off.", "relaxation_energies": "Missed. 20 were too large by 0.17 eV on average (53% of the measured mean), as an offset and not a factor, and the other hybrids' were larger still. In GaN about 0.07 eV of that comes from how the measured ones are defined. Changes within a host were good to 28%, and those over 0.1 eV had the right sign in 96% of pairs. Ten phonon energies were 37% too low, largely as they leave out the ions beyond the cell.", "light": "Missed. All 16 energies were too low, by 0.45 eV on average (17%; DD-r²SCAN's missed by 12% and HISS's by 11%) and by up to 1.3 in ZnO, though changes over 0.2 eV within a host all had the right sign. Ten widths in GaN were within 11% on average, but their order was unreliable.", "cross_sections": "Missed badly. 30 of 44 got a value. The 16 that release under three times their relaxation energy were off by a median factor of 10, and by up to 10⁵. The other 14 were off by a median factor of about 6,000, and by up to 10¹⁰ or more, nearly all too low, as were all 7 at attractive centres.", "barriers": "Missed. The cross-sections' own had a value for only 11, which missed by 0.02 eV on average, or as much as their size. Of the 16 classical barriers on the curves, 8 were under 0.1 eV, and the rest were 0.12 to 2.3 eV. So a high barrier or a small cross-section here doesn't show that the real capture is slow."}, "known_error": "A random sample, of 69 levels of 25 defects, was repeated in HSE06 in a cell about twice as large, at one k-point. In gaps over 2 eV the levels moved by 0.3% of the gap on average, the relaxation energies by 1.5% of their mean and the barriers by 5% of theirs. In narrower gaps those were 1.3%, 7% and 27%, the last mostly in a few cases. Cross-sections typically moved under twofold, but at worst by over 10⁵ (in Ge). By the later, fuller set of those repeats, about one in nine distances between the minima, and one in seven Huang–Rhys factors, moved by 10% or more. Searching 26 crossings in all coordinates changed their barriers by about 20% of their mean, and lowered 5 by over 0.1 eV. In a small cell, VASP's HSE06 repeated 172 sums of the two relaxation energies to 0.3% of their mean in the wider gaps, and to 0.5% in the narrower. In one more it ended in another electronic state, and was 55% higher. A barrier that rests on an extended curve is rough. Searching 61 defects again, with three times the random moves, found a lower state at 7 of their 183 stable charges (4%).", "definitions": "Q is the mass-weighted distance along the straight line from the higher charge's minimum (x = 0) to the lower's (x = 1). A charge's relaxation energy is its energy at the other's structure above its own minimum. Its phonon energy is from the cell's curvature along Q about that minimum, and its Huang–Rhys factor counts the phonons in its relaxation. A barrier on the curves is the least classical energy at which the two states meet, with the carrier at its band's edge. Tunnelling or a crossing off the line can make a real activation energy far lower, and a repulsive centre's field adds to it. Marcus's is (released − λ)²/4λ, for the mean relaxation energy λ, where the two are within twofold. A capture is inverted if it releases more than the final charge's relaxation energy. Light's energies are vertical ones, between the level and that band's edge. They're given where they lie in the gap and both charges keep the carrier on the defect, and don't show that it glows. A width is at half height, for a Gaussian. It takes one vibration along the line for all those in the cell, and so is narrower than they would give wherever soft and stiff ones both take part. A cross-section is for direct capture by many phonons alone, into one final structure, and is the coefficient over √(3kT/m), with the density-of-states mass. It leaves out capture through excited or hydrogen-like states, other vibrations, Auger capture and light, so a real one can be far larger. The carrier is taken to be in its band, though many oxides trap holes by themselves. A host's atom between the sites, with an empty site beside it, has sometimes just swung aside by about 1 Å, with its bonds whole. A small v is a vacancy.", "notes_with_values_in_HSE06_unless_they_name_another_method": ["In this host HSE06 traps a hole with no defect, about 0.35 eV from its band's edge. So a defect binds one only by as much as its level is deeper than that.", "Some of these results are doubtful; see the notes after them."], "band_gap_eV": {"HSE06": 5.62, "DD-r²SCAN": 6.33, "HISS": 6.49, "r²SCAN": 4.47}, "level_above_valence_band_eV": {"HSE06": 5.38, "DD-r²SCAN": 5.76, "HISS": 6.12, "r²SCAN": 4.51}, "distance_between_the_minima_u½Å": {"HSE06": 2.08, "DD-r²SCAN": 2.14, "HISS": 2.07, "r²SCAN": 1.94}, "longest_move_of_an_atom_Å": {"HSE06": 0.17, "DD-r²SCAN": 0.17, "HISS": 0.17, "r²SCAN": 0.17}, "part_of_each_relaxation_energy_from_ions_beyond_the_cell_eV": 0.29, "states": [{"charge": -1, "net_spin_μB": 0, "structure_in_HSE06": "One Y lies on a 7-fold site of Hf, with 7 O at 2.17 to 3.02 Å. A 4-fold site of O is empty, 2.03 Å from the Y.", "relaxation_energy_eV": {"HSE06": 0.78, "DD-r²SCAN": 0.82, "HISS": 0.84, "r²SCAN": 0.67}, "phonon_energy_meV": {"HSE06": 31, "DD-r²SCAN": 31, "HISS": 33, "r²SCAN": 29}, "Huang_Rhys_factor": {"HSE06": 19.0, "DD-r²SCAN": 21.0, "HISS": 20.0, "r²SCAN": 17.0}}, {"charge": -2, "net_spin_μB": 1, "structure_in_HSE06": "One Y lies on a 7-fold site of Hf, with 7 O at 2.19 to 3.07 Å. A 4-fold site of O is empty, 2.00 Å from the Y.", "relaxation_is_a_rough_one_from_an_extended_curve_in": "HSE06, DD-r²SCAN, HISS and r²SCAN", "relaxation_energy_eV": {"HSE06": 0.68, "DD-r²SCAN": 0.7, "HISS": 0.73, "r²SCAN": 0.61}, "phonon_energy_meV": {"HSE06": 28, "DD-r²SCAN": 29, "HISS": 31, "r²SCAN": 24}, "Huang_Rhys_factor": {"HSE06": 18.0, "DD-r²SCAN": 18.0, "HISS": 18.0, "r²SCAN": 17.0}}], "electron_capture": {"reaction": "Y_Hf–v_O(-1) + e⁻ → Y_Hf–v_O(-2)", "centre": "repulsive", "energy_released_eV": {"HSE06": 0.23, "DD-r²SCAN": 0.57, "HISS": 0.38, "r²SCAN": -0.04}, "barrier_rests_on_an_extended_curve_in": "HSE06, DD-r²SCAN, HISS and r²SCAN", "barrier_on_the_curves_eV": {"HSE06": 0.08, "DD-r²SCAN": 0.01, "HISS": 0.05}, "Marcus's_barrier_eV": {"HSE06": 0.08, "DD-r²SCAN": 0.01, "HISS": 0.05, "r²SCAN": 0.18}, "absorbed_light_that_frees_the_carrier_eV": {"HSE06": 1.01, "DD-r²SCAN": 1.39, "HISS": 1.22, "r²SCAN": 0.63}, "direct_multiphonon_cross_section_at_300_K_cm²": {"HSE06": 1.2e-17, "DD-r²SCAN": 1.9e-16, "HISS": 3.8e-17, "r²SCAN": 1.3e-19}, "its_range_among_the_hybrids_in_decades": 1.2, "in_HSE06": {"coupling_eV_per_u½Å": 0.032, "coupling_taken_at": "Y_Hf–v_O(-2)", "Sommerfeld_factor_at_300_K": 0.015, "coefficient_at_300_K_cm³_per_s": 1.1e-10, "cross_section_cm²": {"150 K": 1.8e-18, "450 K": 3.2e-17}, "its_activation_energy_near_300_K_eV": 0.07}}, "hole_capture": {"reaction": "Y_Hf–v_O(-2) + h⁺ → Y_Hf–v_O(-1)", "centre": "attractive", "energy_released_eV": {"HSE06": 5.38, "DD-r²SCAN": 5.76, "HISS": 6.12, "r²SCAN": 4.51}, "barrier_on_the_curves_eV": {"HSE06": "over 2.5", "DD-r²SCAN": "over 2.5", "HISS": "over 2.5", "r²SCAN": "over 2.5"}, "Marcus's_barrier_eV": {"HSE06": "over 2.5", "DD-r²SCAN": "over 2.5", "HISS": "over 2.5", "r²SCAN": "over 2.5"}, "emitted_light_eV": {"HSE06": 4.61, "DD-r²SCAN": 4.94, "HISS": 5.27, "r²SCAN": 3.84}, "its_width_at_0_K_eV": {"HSE06": 0.47, "DD-r²SCAN": 0.48, "HISS": 0.49, "r²SCAN": 0.46}, "doubts_on_the_cross_section": "In HSE06 the capture releases over three times its relaxation energy, where one vibration gives far too little, and other routes usually take over. An attractive centre often captures much faster through its hydrogen-like states.", "direct_multiphonon_cross_section_at_300_K_cm²": {"HSE06": "under 1e-24", "DD-r²SCAN": "under 1e-24", "HISS": "under 1e-24", "r²SCAN": "under 1e-24"}, "in_HSE06": {"coupling_eV_per_u½Å": 0.0091, "coupling_taken_at": "Y_Hf–v_O(-2)", "Sommerfeld_factor_at_300_K": 18.0}}, "agreement_between_methods": {"the_level_lies": {"in the gap's upper half": "HSE06, DD-r²SCAN and HISS", "outside the gap": "r²SCAN"}, "the_lower_barrier_on_the_curves_is": {"the electron's": "HSE06, DD-r²SCAN, HISS and r²SCAN"}, "the_electron's_capture_is": {"not inverted": "HSE06, DD-r²SCAN, HISS and r²SCAN"}, "the_hole's_capture_is": {"inverted": "HSE06, DD-r²SCAN, HISS and r²SCAN"}, "range_of_λ_among_the_hybrids_as_percent_of_its_mean": 8}, "atoms_in_HSE06": {"orbital_that_takes_the_carrier": "By Löwdin's projections at x = 0.5 and one k-point, which can make like atoms differ, it has 36% on Zr1 (mostly d), 16% on Hf1 (mostly d), 12% on Zr2 (mostly d) and 6% on Y1 (mostly d), and 10% on the half of the atoms that is furthest from the defect.", "bonds_and_near_distances_that_change_most_Å_from_-1_to_-2": ["Zr3–O11 3.201 → 3.003", "Zr1–Hf1 3.408 → 3.249", "Hf1–O14 2.305 → 2.410", "Zr1–Y1 3.432 → 3.330", "Hf1–Y1 3.501 → 3.410", "Zr1–O15 2.200 → 2.269", "Zr1–O13 2.046 → 2.110", "Zr1–O12 2.147 → 2.201", "Hf1–O16 2.045 → 2.094"], "shortest_distances_between_a_vacancy's_neighbours_Å": ["Zr–Hf 3.41 → 3.25 (3.42 in the perfect crystal)", "Zr–Y 3.43 → 3.33 (3.48 in the perfect crystal)", "Hf–Y 3.50 → 3.41 (3.53 in the perfect crystal)", "Hf–Zr 3.49 → 3.43 (3.48 in the perfect crystal)", "Zr–Zr 3.56 → 3.47 (3.54 in the perfect crystal)", "Zr–Y 3.81 → 3.78 (3.91 in the perfect crystal)"], "columns": "atom | place at x = 0, in Å from the defect's middle | move to x = 1, in Å | moments at x = 0 and 1, in μB | Bader charges likewise", "nearest_atoms": ["Y1 | 0.65 0.50 -0.60 | -0.01 -0.03 0.01 | 0.00 0.07 | 2.16 2.14", "Zr1 | 0.41 -1.88 1.86 | -0.06 0.06 -0.05 | 0.00 0.35 | 2.01 1.86", "O1 | -0.22 2.28 -1.48 | 0.00 -0.01 0.01 | 0.00 0.00 | -1.38 -1.38", "Hf1 | -1.90 -1.90 -0.64 | 0.07 0.01 0.05 | 0.00 0.18 | 2.55 2.37", "O2 | 1.29 1.50 1.32 | 0.00 0.01 0.01 | 0.00 0.00 | -1.37 -1.37", "Zr2 | -2.24 0.50 1.88 | 0.00 -0.02 -0.02 | 0.00 0.11 | 2.53 2.35", "O3 | 2.51 1.55 -1.44 | -0.01 -0.01 0.00 | 0.00 0.00 | -1.38 -1.38", "O4 | -0.93 -0.56 -1.91 | 0.01 -0.01 -0.02 | 0.00 0.01 | -1.41 -1.42", "O5 | 1.84 -0.94 -1.96 | -0.01 -0.02 -0.01 | 0.00 0.00 | -1.40 -1.40", "O6 | 2.00 -0.91 0.66 | 0.04 0.04 -0.01 | 0.00 0.02 | -1.40 -1.40", "O7 | -0.85 -0.51 3.10 | 0.00 0.00 0.03 | 0.00 0.01 | -1.41 -1.41", "O8 | -1.37 -2.86 1.16 | -0.03 -0.01 0.02 | 0.00 0.02 | -1.39 -1.39", "O9 | -3.24 -0.85 0.60 | -0.04 -0.02 -0.01 | 0.00 0.00 | -1.41 -1.41", "O10 | -1.31 2.10 1.05 | -0.02 0.03 0.03 | 0.00 0.00 | -1.39 -1.40", "O11 | -0.16 -2.91 -1.39 | -0.04 -0.10 -0.13 | 0.00 0.03 | -1.38 -1.39", "O12 | 1.78 -0.87 3.17 | 0.02 0.01 -0.01 | 0.00 0.01 | -1.39 -1.39", "O13 | 1.26 -3.60 1.14 | 0.01 0.01 -0.02 | 0.00 0.01 | -1.37 -1.38", "O14 | -3.52 -0.87 -1.92 | -0.01 0.03 -0.02 | 0.00 0.00 | -1.39 -1.38", "O15 | -0.18 -2.88 3.73 | -0.02 -0.02 0.00 | 0.00 0.01 | -1.38 -1.38", "O16 | -2.79 -3.58 -1.39 | 0.00 0.01 0.02 | 0.00 0.00 | -1.38 -1.38", "Zr3 | -2.23 -4.56 -3.20 | 0.02 0.03 0.03 | 0.00 0.01 | 2.73 2.73"]}, "curves_in_HSE06": {"columns": "x | Q in u½Å | the cell's energy in eV above its own minimum, of Y_Hf–v_O(-1) | of Y_Hf–v_O(-2). Brackets mark a point that the curve leaves out, as one charge's electrons are changing their state there or before it, and a dash one that wasn't obtained.", "points": ["-2.31 | -4.80 | 2.587 | –", "-1.69 | -3.52 | 1.398 | –", "-1.10 | -2.30 | 0.600 | –", "-0.53 | -1.11 | 0.140 | (0.495)", "0.00 | 0.00 | 0.000 | (0.316)", "0.25 | 0.52 | 0.031 | (0.199)", "0.50 | 1.04 | 0.123 | 0.093", "0.75 | 1.56 | 0.276 | 0.024", "1.00 | 2.08 | 0.490 | 0.000", "1.60 | 3.34 | 1.261 | 0.153", "2.19 | 4.55 | 2.352 | 0.611", "2.78 | 5.78 | 3.803 | 1.408", "3.39 | 7.06 | 5.683 | 2.607"]}, "host_crystal": {"primitive_cell_Å": ["0.0000 5.0511 0.0000", "-0.0077 0.0000 5.0781", "5.2654 0.0000 -0.0080"], "supercell_matrix": [[-2, 1, -1], [1, -2, -1], [-1, -2, 1]], "nearest_image_Å": 12.5, "means_over_directions_in_r²SCAN": {"optical_permittivity": 4.88, "static_permittivity": 23.6, "mean_longitudinal_optical_phonon_meV": 83}, "masses_of_one_band_and_valley_in_HSE06": {"electron": {"density_of_states": 1.8, "harmonic_mean": 1.8}, "hole": {"density_of_states": 2.5, "harmonic_mean": 1.7}}}, "notes_on_the_results": {"notes_with_values_in_HSE06_unless_they_name_another_method": ["Y_Hf–v_O(-2) is never the lowest charge (a negative U), by at least 0.08 eV: -1 and -3 are equal at 5.30 eV from the valence band's edge, though their lowest states and its own aren't all on one kind of site.", "In the search for starts this pair at -2 lay above its separated parts at every Fermi level, so there it isn't bound, and would last only while they can't move.", "In r²SCAN the level lies outside the gap, so one of the two charges would give up its carrier to a band."]}, "run_times": ["HSE06 relaxation and search for lower electronic states in our DFT code, 3 runs (143 atoms): 30 to 36 s each on one H100.", "HSE06 in our DFT code: both charges' relaxations, the points of both curves, and the searches for lower electronic states (143 atoms): 213 s on one H100.", "HSE06 relaxation of the perfect supercell, and band edges in the primitive cell, in our DFT code (144 atoms): 24 s on one H200.", "HSE06 electron–phonon couplings with the band edges in our DFT code (143 atoms): 101 s on one H100.", "DD-r²SCAN in our DFT code: both charges' relaxations, the points of both curves, and the searches for lower electronic states (143 atoms): 275 s on one H100.", "DD-r²SCAN relaxation of the perfect supercell, and band edges in the primitive cell, in our DFT code (144 atoms): 24 s on one H200.", "HISS in our DFT code: both charges' relaxations, the points of both curves, and the searches for lower electronic states (143 atoms): 266 s on one H100.", "HISS relaxation of the perfect supercell, and band edges in the primitive cell, in our DFT code (144 atoms): 34 s on one H200.", "r²SCAN in our DFT code: both charges' relaxations, the points of both curves, and the searches for lower electronic states (143 atoms): 1,252 s on 32 vCPUs (AMD EPYC 9755).", "r²SCAN relaxation of the perfect supercell, and band edges in the primitive cell, in our DFT code (144 atoms): 17 s on 32 vCPUs (AMD EPYC)."]}